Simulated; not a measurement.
{"formula": "Sr5Si2P6", "space_group": "Pbam", "property": "relaxed structure and formation energy", "method": {"name": "r²SCAN+rVV10", "program": "dft", "known_error": "On compounds with a large volume per atom in our tests, it missed measured formation enthalpies by 0.06 eV per atom and volumes by 1.7% on average. Its competing phases and elements may have used one too. Put on one zero, their energies agreed within 0.13 meV per atom in nine of ten, but about one magnetic run in fifty ended in another state."}, "notes": ["A learned potential took the relaxation's first steps, and DFT finished it. No distortion of lower symmetry was looked for, except any that an order of spins or orbitals brings, so the crystal may be unstable against one.", "The hull is built from a list of measured and predicted phases of these elements, in the same method. Most of those were relaxed by a learned potential and then loosely by DFT, which in a few left the potential's cell as it was.", "A label such as Sr1 counts that element's sites, in the structure's order.", "Our list of phases has no other structure of this formula, so none was compared."], "caution": "Some of these results are doubtful; see the notes after them.", "values": {"formation_energy_eV_per_atom": -1.067, "energy_above_hull_meV_per_atom": 58, "cohesive_energy_eV_per_atom": 4.19, "band_gap_eV": 0.48, "gap_is_direct": false, "least_direct_gap_eV": 0.54, "density_g_per_cm3": 3.52, "volume_Å3_per_atom": 24.7, "magnetic_order": "none", "dimensions_of_bonding": 3, "is_polar": false, "nearest_neighbours_Å": {"Si–P": 2.24, "Sr–P": 2.96}, "neighbours": {"Sr1": "6 P (2 at 3.02 and 4 at 3.03 Å) [SrP₆ octahedron, angles 80 to 100°]", "Sr2": "6 P at 2.96 to 3.27 Å [SrP₆ octahedron, uneven bonds, angles 78 to 99°]", "Sr3": "7 P at 3.09 to 3.39 Å", "Si": "4 P (1 at 2.24, 1 at 2.28 and 2 at 2.44 Å) [SiP₄ tetrahedron]", "P1": "2 Si at 2.44 Å (108° apart) and 4 Sr (2 at 3.02, 1 at 3.27 and 1 at 3.39 Å)", "P2 and P3": "1 Si at 2.24 to 2.28 Å and 6 Sr at 2.96 to 3.25 Å"}, "shortest_distances_of_other_pairs_Å": {"Sr–Sr": 3.51, "Sr–Si": 3.55, "Si–Si": 3.94}, "lowest_mixture_of_other_formulas": [{"formula": "Sr4SiP4", "space_group": "P-43n", "share_of_atoms": 0.503, "formation_energy_eV_per_atom": -1.232, "structure_is_from": "the Materials Project"}, {"formula": "Sr3Si2P4", "space_group": "C2/c", "share_of_atoms": 0.441, "formation_energy_eV_per_atom": -1.045, "structure_is_by_analogy": true}, {"formula": "SrP3", "space_group": "C2/m", "share_of_atoms": 0.056, "formation_energy_eV_per_atom": -0.798, "structure_is_from": "the Materials Project"}], "energy_above_that_mixture_meV_per_atom": 58}, "structure": {"cell": {"a": 11.959, "b": 13.621, "c": 3.942}, "sites": [["Sr", "2a", 0, 0, 0], ["Sr", "4g", 0.1192, 0.2356, 0], ["Sr", "4g", 0.123, 0.5721, 0], ["Si", "4h", 0.2227, 0.9022, 0.5], ["P", "4g", 0.1471, 0.8199, 0], ["P", "4h", 0.09, 0.3957, 0.5], ["P", "4h", 0.1779, 0.0648, 0.5]], "relaxed_in": "r²SCAN+rVV10", "before_relaxation": {"source": "a guess, made by putting other elements into another crystal's structure, and relaxing or resizing it with learned potentials", "space_group": "Pbam", "cell": {"a": 12.048, "b": 13.666, "c": 3.977}, "sites": [["Sr", "2a", 0, 0, 0], ["Sr", "4g", 0.1184, 0.2359, 0], ["Sr", "4g", 0.1232, 0.5729, 0], ["Si", "4h", 0.2212, 0.9019, 0.5], ["P", "4g", 0.1477, 0.8202, 0], ["P", "4h", 0.0921, 0.3963, 0.5], ["P", "4h", 0.1772, 0.0644, 0.5]]}}, "notes_on_the_results": {"notes": ["With a gap as narrow as this crystal's, r²SCAN+rVV10 can put the wrong valley lowest, as it does in Ge.", "Through its 6 P, Sr1 shares faces with 2 Sr, edges with 4 Sr and 4 Si, and corners with 12 Sr (Sr–P–Sr 118 to 165°). Through its 6 P, Sr2 shares faces with 3 Sr, edges with 3 Sr and 2 Si, and corners with 11 Sr (Sr–P–Sr 118 to 166°) and 4 Si. Through its 7 P, Sr3 shares faces with 5 Sr, edges with 4 Sr and 2 Si, and corners with 9 Sr and 4 Si. Through its 4 P, Si shares edges with 6 Sr, and corners with 8 Sr and 2 Si (Si–P–Si 108°).", "The formation energy is relative to fcc Sr (ferromagnetic in r²SCAN+rVV10, unlike the real metal; the moments lower that metal by about 8 meV per Sr atom), diamond Si and black P (measured enthalpies usually start from red P or else from white P, which lies higher).", "The relaxed crystal is itself among the listed phases, one built by analogy with a form of Sr₅Sn₂P₆.", "No moments survive from a start with parallel spins.", "The band gap is indirect, from a point near k = (0.33, 0.33, 0) to Γ. At their nearest, the two edges' k-points lie 0.23 Å⁻¹ apart. The least direct gap lies at a point near k = (0.11, 0, 0). Here k is in the reciprocal axes of the conventional cell.", "In r²SCAN+rVV10, a gap as narrow as this crystal's is often half the real one, or less."]}, "run_times": {"relaxation_and_ground_state": ["The learned potential PET-MAD, first guess at the structure, which DFT may not use (26 atoms): 11 s on 4 vCPUs (Intel Xeon).", "r²SCAN+rVV10 single point, 2 runs (26 atoms): 12 s (20 k-points, spin-polarised) and 13 s (56 k-points) on 16 vCPUs (AMD EPYC).", "r²SCAN+rVV10 relaxation (26 atoms, 32 k-points, 5 steps): 17 s on 16 vCPUs (AMD EPYC).", "r²SCAN+rVV10 single point with band energies, 3 runs (26 atoms, 40 k-points): from 7 s (bands at 7 k-points) to 42 s (bands at 74 k-points) on 16 vCPUs (AMD EPYC), summing to 64 s.", "Together these used 29 vCPU-minutes."]}}